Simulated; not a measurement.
{"formula": "Pt4Ag2Au5", "space_group": "P-1", "property": "Mössbauer parameters", "of": {"nucleus": "197Au"}, "method": {"name": "r²SCAN", "program": "dft", "known_error": "Those of linear gold(I) were 11 to 38% too small, and those of square-planar gold(III) up to 1.9 mm/s off, most of all where the measured one is near zero."}, "notes": ["Spin–orbit coupling is left out, which can move the gradients at and beside Pt and Au. In our tests it moved some heavy elements' by next to nothing, and Bi's in Bi₂Se₃ by over half.", "Where the asymmetry is near 1, the signs and Vzz's axis say little."], "values": {"sites": {"Au1": {"isomer_shift_mm_per_s": null, "quadrupole_splitting_mm_per_s": -1.1, "Vzz_1e21_V_per_m2": -10.3, "asymmetry": 0.29, "Vzz_axis": "at 27° to its shortest bond (to Pt)"}, "Au2": {"isomer_shift_mm_per_s": null, "quadrupole_splitting_mm_per_s": 0.48, "Vzz_1e21_V_per_m2": 4.1, "asymmetry": 0.81, "Vzz_axis": "along a"}, "Au3": {"isomer_shift_mm_per_s": null, "quadrupole_splitting_mm_per_s": 0.45, "Vzz_1e21_V_per_m2": 3.69, "asymmetry": 0.99}}}, "structure": {"cell": {"a": 4.893, "b": 5.037, "c": 7.551, "alpha": 90.36, "beta": 96.03, "gamma": 99.67}, "sites": [["Pt", "2i", 0.1847, 0.3645, 0.7394], ["Pt", "2i", 0.2701, 0.5415, 0.0857], ["Ag", "2i", 0.4563, 0.9068, 0.8169], ["Au", "1a", 0, 0, 0], ["Au", "2i", 0.0878, 0.1848, 0.3693], ["Au", "2i", 0.3618, 0.7215, 0.4451]], "relaxed_in": "r²SCAN", "starting_structure": "a calculated one from the Alexandria database"}, "ground_state": {"method": "r²SCAN", "program": "dft", "energy_above_hull_meV_per_atom": 21, "magnetic_order": "none"}, "notes_on_the_results": {"notes": ["The parameters are for atoms at rest. Velocities are for the γ ray of 77.3 keV. The splitting has the sign of eQVzz, for the ground level's tabulated quadrupole moment Q of +547 mb (Stone, IAEA, INDC(NDS)-0833, 2021). A site's number counts its element's sites in the structure's order.", "At Au1 the isomer shift comes out as −0.27 mm/s.", "At Au2 the isomer shift comes out as −0.63 mm/s.", "At Au3 the isomer shift comes out as −0.32 mm/s.", "At Au3 the asymmetry is so near 1 that the quadrupole splitting and Vzz have no sign.", "By Löwdin's projections in the DFT code, Au1's d orbitals hold 9.75 electrons, and dxy + dx²−y² − (dxz + dyz)/2 − dz² is +0.03, with z along the axis of Vzz; Au2's d orbitals hold 9.75 electrons, and dxy + dx²−y² − (dxz + dyz)/2 − dz² is −0.01, with z along the axis of Vzz; Au3's d orbitals hold 9.74 electrons, and dxy + dx²−y² − (dxz + dyz)/2 − dz² is −0.02, with z along the axis of Vzz. These counts move charge from anions to cations, so they compare only between sites with like neighbours, and to about 0.03 electron. A positive imbalance makes Vzz more positive, but uneven p orbitals, which aren't counted, often outweigh it.", "The isomer shift is against a source in Pt, from the density at the nucleus by a straight line that is fitted to the measured shifts of 12 sites. It misses those by nearly a fifth of their range, so the shift isn't given as a value."]}, "run_times": {"this_property": ["r²SCAN single point with electric field gradients (11 atoms, 1,100 k-points): 57 s on 16 vCPUs (Intel Xeon).", "r²SCAN single point with electric field gradients on a coarser k-mesh as a check (11 atoms, 540 k-points): 51 s on 16 vCPUs (Intel Xeon).", "r²SCAN single point (11 atoms, 540 k-points): 58 s on 16 vCPUs (Intel Xeon).", "Together these used 44 vCPU-minutes."]}}